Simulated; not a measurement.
{"material": "amorphous Zn₅₅In₁₆Sn₁₅Si₁₄ oxide", "nominal_atomic_percent": {"In": 6.75, "O": 57.81, "Si": 5.91, "Sn": 6.33, "Zn": 23.21}, "how_its_cells_were_made": "The learned potential PET-MAD-S 1.6 cooled 6 melts of about 99 atoms (starting temperature 2400 to 3000 K) at 54 to 66 K/ps, with its pressure corrected to DFT's, to 45% of their starting temperature, and then to 300 K in a few ps. VASP, in r²SCAN+rVV10 without spin, then relaxed each glass's atoms and volume at 0 K. Springs kept the hot anions from pairing. So fast a quench leaves more disorder than a real glass has, and the composition may really crystallise or unmix.", "cell": "Number 1 of 6. One cell's values scatter about the glass's.", "atoms_in_the_cell": {"In": 6, "O": 56, "Si": 6, "Sn": 6, "Zn": 23}, "structure": {"method": "A learned potential's quench, last relaxed in r²SCAN+rVV10 by our DFT code.", "cubic_cell_side_angstrom": 10.643, "positions_angstrom": {"In": [[9.74, 4.69, 2.15], [0.68, 9.56, 8.7], [7.31, 2.37, 2.79], [5.31, 6.82, 6.04], [1.33, 7.49, 0.46], [4.58, 7.4, 2.54]], "O": [[2.62, 0.6, 5.67], [4.93, 2.49, 7.73], [2.35, 5.79, 10.28], [8.31, 9.65, 4.15], [2.95, 5.48, 4.83], [8.72, 7.08, 4.88], [5.88, 4.21, 9.53], [0.24, 3.09, 9.22], [8.22, 2.65, 7.21], [8.15, 0.19, 1.04], [3.99, 4.94, 7.79], [2.35, 8.33, 9.38], [3.47, 3.24, 9.83], [9.09, 1.42, 3.19], [1.98, 0.42, 9.83], [9.05, 9.27, 6.61], [2.45, 6.92, 2.49], [9.56, 8.36, 1.92], [1.45, 9.2, 6.84], [3.92, 2.77, 4.91], [6.82, 5.45, 6.64], [10.43, 6.06, 0.58], [5.33, 7.21, 8.2], [8.92, 3.93, 3.95], [1.83, 9.34, 1.26], [7.87, 5.85, 9.97], [7.24, 8.56, 10.44], [7.29, 10.52, 8.6], [3.02, 4.39, 2.51], [1.98, 2.9, 6.89], [3.55, 8.01, 6.07], [0.52, 3.44, 1.24], [8.0, 5.96, 1.91], [1.4, 2.54, 4.31], [1.09, 7.56, 4.92], [5.98, 0.55, 2.84], [4.58, 10.04, 8.18], [5.78, 3.58, 2.02], [0.61, 5.3, 3.5], [6.44, 8.35, 2.65], [6.54, 3.31, 4.67], [5.51, 6.13, 4.03], [0.03, 0.61, 0.96], [5.1, 6.04, 0.95], [4.69, 9.94, 0.68], [6.59, 0.62, 6.07], [9.89, 0.44, 8.64], [10.05, 8.46, 9.88], [6.63, 8.47, 5.66], [2.6, 1.16, 1.7], [10.17, 1.32, 6.07], [3.82, 9.16, 3.49], [0.59, 10.13, 3.67], [1.73, 6.49, 7.3], [9.89, 4.7, 6.38], [8.32, 3.36, 0.99]], "Si": [[1.95, 7.71, 6.27], [4.56, 3.72, 8.71], [1.6, 0.24, 0.82], [8.26, 8.57, 5.37], [2.21, 5.54, 3.4], [2.5, 2.2, 5.46]], "Sn": [[8.78, 7.3, 0.39], [8.03, 4.13, 5.8], [9.57, 10.23, 2.57], [8.51, 0.59, 7.05], [6.74, 4.78, 0.7], [6.52, 9.77, 1.31]], "Zn": [[6.22, 8.83, 8.64], [6.31, 10.1, 4.45], [4.03, 0.12, 2.46], [3.6, 9.91, 6.57], [2.0, 2.27, 8.98], [1.87, 2.78, 2.44], [3.32, 6.67, 8.73], [3.62, 9.7, 9.8], [0.82, 4.62, 10.24], [3.64, 4.75, 0.66], [10.42, 6.09, 5.14], [10.14, 2.41, 4.42], [4.86, 4.22, 3.72], [0.68, 10.49, 5.51], [5.78, 0.89, 8.14], [7.35, 6.8, 3.5], [9.87, 2.3, 0.22], [10.28, 3.05, 7.39], [6.69, 5.8, 8.51], [2.43, 4.8, 6.58], [1.91, 8.76, 3.4], [8.76, 10.14, 9.94], [5.51, 2.21, 5.83]]}}, "density": {"method": "The volume that VASP's r²SCAN+rVV10 gave after the learned potential's quench.", "known_error": "It was 4% from the measured density (root mean square) in 45 oxide glasses and dense films.", "g_per_cm3": 5.47}, "thermal_conductivity": {"method": "Calculated by the harmonic theory of Allen and Feldman, in r²SCAN+rVV10 without spin, by our plane-wave PAW DFT code. That relaxed the cell's atoms again at its volume, to 0.003 eV/Å, and found its force constants by perturbation theory, at 500 eV and Γ. They were interpolated to 4×4×4 wavevectors, with the long-ranged forces of the Born charges. A mode's diffusivity sums its couplings to the others by the heat flux, and we gave that sum's delta function a Gaussian's standard deviation of 1.1 meV, which is four spacings of the lower half of the modes. The modes have Bose–Einstein statistics, and the structure is frozen at every temperature. Anharmonicity, the long free paths of sound waves, any electrons' heat and a film's interfaces are left out.", "known_error": "It usually reads low, and it failed its check on films. For about 55 bulk oxide glasses at room temperature, it gave a median 0.8 of the measured value, and 0.65 to 1.1 for eight in ten. About a quarter of those were measured as diffusivities, which we multiplied by our own heat capacities. For 19 oxide and nitride films the median was 0.8 too, but that range was 0.5 to 1.6, and it predicted the changes between one laboratory's films no better than assuming none. In–Zn and In–Ga–Zn oxides read 0.45 to 0.75, and no oxide of Hf or Zr could be checked. Other temperatures are nearly unchecked, and the cold values can be much lower still, as Si₃N₄'s was at 100 K.", "at_300_k_w_per_m_k": 0.706, "along_x_y_and_z_at_300_k_w_per_m_k": [0.745, 0.729, 0.644], "by_temperature_w_per_m_k": {"100 K": 0.416, "150 K": 0.536, "200 K": 0.615, "250 K": 0.669, "300 K": 0.706, "400 K": 0.752, "500 K": 0.777, "600 K": 0.792}}, "dielectric_response": {"method": "Perturbation theory in r²SCAN+rVV10 by our DFT code, on a shifted 2×2×2 mesh, with the ions' part from the harmonic modes at Γ. One soft mode can dominate that part in a cell.", "known_error": "These weren't themselves checked against measurements. In 356 oxide cells both constants were a median 2% above those of a method in VASP, whose static constant erred by about 25% against measured oxides. That one was 1.6 to 1.8 times too high for five of nine films with much La or Zr, and only 0.4 to 0.6 of the four highest measured constants, those of Nb₂O₅, SrTa₂O₆, LaLuO₃ and a bismuth borate.", "electronic_dielectric_constant": 3.76, "static_dielectric_constant": 12.7, "mean_born_charges_e": {"In": 3.2, "O": -1.98, "Si": 3.2, "Sn": 3.82, "Zn": 2.14}}, "run_times": ["r²SCAN+rVV10 relaxation, perturbation theory with a field and Allen–Feldman sums in our DFT code (97 atoms): 580 s on 16 vCPUs (AMD EPYC)."]}